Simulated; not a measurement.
{"formula": "MnPt15Cu4", "space_group": "P4/mmm", "property": "relaxed structure and formation energy", "method": {"name": "r²SCAN", "program": "our DFT code", "known_error": "On magnetic metals in our tests, it missed measured formation enthalpies by 0.08 eV per atom and volumes by 2% on average. Its competing phases and elements may have used any of our builds. Put on one zero, their energies agreed within 0.13 meV per atom in nine of ten, but about one magnetic run in fifty ended in another state."}, "notes": ["A learned potential took the relaxation's first steps, and DFT finished it. No distortion of lower symmetry was looked for, except any that an order of spins or orbitals brings, so the crystal may be unstable against one.", "The values with spin–orbit coupling rest on a further run, with no atom moved and the spins started along c. All the others leave it out. In our tests on six compounds, our DFT code and VASP differed by 0.01 eV per atom on average in the coupling's effect on the formation energy.", "The hull is built from a list of measured and predicted phases of these elements, in the same method. Most of those were relaxed by a learned potential and then loosely by DFT, which in a few left the potential's cell as it was.", "In our tests the cohesive energies of 22 transition metals missed by 0.4 eV per atom on average, and a compound carries its elements' errors in proportion.", "The states at the Fermi level are averaged over about 0.1 eV.", "A label such as Pt1 counts that element's sites, in the structure's order.", "The formation energy is relative to antiferromagnetic δ-Mn (lower in r²SCAN than its usual form), fcc Pt and fcc Cu.", "Our list of phases has no other structure of this formula, so none was compared.", "A non-collinear magnetic order, of which none was calculated, may be lower.", "r²SCAN can give a metal moments that are too large, or that the real one lacks, and can choose the wrong order."], "structure": {"cell": {"a": 3.872, "c": 19.376}, "sites": [["Mn", "1a", 0, 0, 0], ["Pt", "1c", 0.5, 0.5, 0], ["Pt", "2e", 0, 0.5, 0.5], ["Pt", "2h", 0.5, 0.5, 0.2014], ["Pt", "2h", 0.5, 0.5, 0.4006], ["Pt", "4i", 0, 0.5, 0.1018], ["Pt", "4i", 0, 0.5, 0.3011], ["Cu", "2g", 0, 0, 0.2022], ["Cu", "2g", 0, 0, 0.4005]], "relaxed_in": "r²SCAN", "before_relaxation": {"source": "a calculated one from the Alexandria database", "space_group": "P4/mmm", "cell": {"a": 3.896, "c": 19.649}, "sites": [["Mn", "1a", 0, 0, 0], ["Pt", "1c", 0.5, 0.5, 0], ["Pt", "2e", 0, 0.5, 0.5], ["Pt", "2h", 0.5, 0.5, 0.2008], ["Pt", "2h", 0.5, 0.5, 0.4004], ["Pt", "4i", 0, 0.5, 0.1008], ["Pt", "4i", 0, 0.5, 0.3006], ["Cu", "2g", 0, 0, 0.2014], ["Cu", "2g", 0, 0, 0.4003]]}}, "values": {"formation_energy_eV_per_atom": -0.213, "energy_above_hull_meV_per_atom": 3, "cohesive_energy_eV_per_atom": 5.41, "band_gap_eV": 0.0, "states_at_fermi_level_per_eV_per_atom": 0.76, "unenhanced_sommerfeld_coefficient_mJ_per_K2_per_mol_of_atoms": 1.8, "density_g_per_cm3": 18.49, "volume_Å3_per_atom": 14.53, "magnetic_order": "antiferromagnetic", "kind_of_order_is_decided_in_this_method": true, "net_moment_μB_per_formula_unit": 0.0, "formation_energy_with_spin_orbit_eV_per_atom": -0.195, "band_gap_with_spin_orbit_eV": 0.0, "states_at_fermi_level_with_spin_orbit_per_eV_per_atom": 0.8, "dimensions_of_bonding": 3, "is_polar": false, "nearest_neighbours_Å": {"Pt–Cu": 2.73, "Pt–Pt": 2.73, "Mn–Pt": 2.74}, "neighbours": {"Mn": "12 Pt (4 at 2.74 and 8 at 2.76 Å) [cuboctahedron]", "Pt1": "4 Mn at 2.74 Å and 8 Pt at 2.76 Å [cuboctahedron]", "Pt2, Pt3, Pt4 and Pt6": "8 Pt at 2.73 to 2.74 Å and 4 Cu at 2.73 to 2.74 Å [cuboctahedron]", "Pt5": "8 Pt (2 at 2.73, 4 at 2.74 and 2 at 2.76 Å), 2 Cu at 2.74 Å and 2 Mn at 2.76 Å [cuboctahedron]", "Cu1 and Cu2": "12 Pt at 2.73 to 2.74 Å [cuboctahedron]"}, "shortest_distances_of_other_pairs_Å": {"Cu–Cu": 3.84, "Mn–Mn": 3.87, "Mn–Cu": 3.92}, "lowest_mixture_of_other_formulas": [{"formula": "Pt3Cu", "space_group": "Cmmm", "share_of_atoms": 0.8, "formation_energy_eV_per_atom": -0.141, "structure_is_from": "Alexandria"}, {"formula": "MnPt3", "space_group": "Pm-3m", "share_of_atoms": 0.2, "formation_energy_eV_per_atom": -0.515, "structure_is_from": "the Materials Project"}], "energy_above_that_mixture_meV_per_atom": 3}, "notes_on_the_results": {"notes": ["The relaxed crystal is itself among the listed phases, one from Alexandria."]}, "run_times": {"relaxation_and_ground_state": ["The learned potential PET-OMat, first guess at the structure, which DFT may not use (20 atoms): 10 s on 4 vCPUs (AMD EPYC).", "Our DFT code, r²SCAN single point (20 atoms, 36 k-points, spin-polarised): 26 s on 4 vCPUs (Intel Xeon).", "Our DFT code, r²SCAN single point, 13 runs (spin-polarised): from 11 s (20 atoms, 144 k-points, light settings) to 2.9 min (40 atoms, 392 k-points) on 16 vCPUs, summing to 12 min.", "Our DFT code, r²SCAN relaxation (20 atoms, 128 k-points, spin-polarised, 5 steps): 30 s on 16 vCPUs (Intel Xeon).", "Our DFT code, r²SCAN single point with band energies (40 atoms, 392 k-points, bands at 74 k-points, spin-polarised): 4.5 min on 16 vCPUs (Intel Xeon).", "Our DFT code, r²SCAN single point with density of states (40 atoms, 64 k-points, 512-point k-mesh for the density of states, spin-polarised): 2.4 min on 16 vCPUs (Intel Xeon).", "Our DFT code, r²SCAN+SOC single point with density of states (40 atoms, 64 k-points, 512-point k-mesh for the density of states): 4.9 min on 16 vCPUs (AMD EPYC).", "Together these used 6.6 vCPU-hours."]}}